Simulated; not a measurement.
{"property": "the formation energy and dipole of a step, from a vicinal face", "crystal": "fcc Cu", "terrace": "(110)", "step": "the step along [001]", "vicinal_face": "(430)", "PBEsol_sizes_ang": {"terraces' width": 8.83, "step's period": 3.57, "step's height": 1.26}, "series": ["The step along [001] on Cu(110), by the terraces' width", "The step along [001] between (110) terraces, on the (430) faces of fcc crystals, by the crystal"], "method": "Plane-wave PAW DFT in VASP 6.6.1, in r²SCAN+rVV10, PBEsol, RPBE and LDA, with the dataset Cu (made for PBE), a cutoff of 400 eV and 0.3 eV of first-order Methfessel–Paxton smearing, from which the energies are extrapolated to none. In rVV10, b is 11.95. PBEsol relaxed the atoms, keeping their symmetry, until no force passed 0.009 eV/Å, with rough real-space projectors and 27 k-points in the whole zone. Each method's energy is a single point on that structure, stretched to the method's own bulk lattice, on 133 k-points in PBEsol and as dense a mesh in the others. Each slab's energy includes a small correction for the truncation of its Ewald sum. The runs have no spin. There is no spin–orbit, zero-point or thermal term. No reconstruction was tried, though some real faces and edges have one.", "definitions": "A vicinal face is a regular staircase of terraces and steps, each one layer high. The step's energy is the face's energy less that of its terraces, for each period or length of step, so it includes the steps' interaction at this spacing. The terraces' part is read from a straight line through the energies of relaxed flat slabs of 6 to 21 layers, whose single points have 1188 k-points, at as many Cu atoms for the area projected on the terrace. That fit, and the mean that gives the terrace's work function, weight the thicker slabs more. The dipole is the fall in the work function from the flat terrace's, times the face's area for each period of step and the vacuum's permittivity, and is positive with its positive end outward. Each slab was cut from the bulk crystal with a centre of inversion, so that its two faces are alike, and no atom is held. Lengths are in Å, and atoms are listed from the outermost in. Neighbours are those within 3.03 Å as cut. An atom's move and the mean change in its distances to them are from the slab as cut. Its d centre is the mean energy of its filled d states, relative to the Fermi level.", "known_errors": "This method missed our check against 13 measured step energies, some of which are free energies at high temperature. r²SCAN+rVV10's median error was 17% (PBEsol 11%, LDA 14%, RPBE 41%), within our mark of 20%, but only 61% of clearly different pairs came in the right order, where we asked for 80%. Its eight values on Cu, Ag, Pt and Pb were all within 20%, and two on TiN(100) within 31%. On Nb(110) it was five times the measured value, whose surface probably held oxygen. Its dipoles were 28% under the measured one on Cu(111), and 76% under on Pt(111). In PBEsol tests, steps' energies on Cu(111), Cu(100), Ru(0001), Mo(110) and Ir(111) stayed within ±1.5% in slabs 16 to 24 Å thick. Al's were up to 17% higher at 18 Å than at 24 Å with a denser k-mesh and wider smearing, and their dipoles were up to 3.5 times as large, or of the other sign. From 24 to 36 Å, four of Al's then stayed within ±3%, though their dipoles still moved by 10 to 28%. One on Ir(110) varied by ±9% from 18 to 30 Å, one on Pb(100) by ±10% from 18 to 24 Å, and one on Pb(111) by ±13% from 18 to 36 Å. On wide terraces of Cu and Ag, a k-mesh 1.7 times as dense each way moved them by 1 to 3%. Relaxing in each method moved those on Cu, Ru, Mo and TiN(100) by at most 0.5%. None of 13 steps found a lower structure when shaken in a cell twice as long.", "step_energy_meV_per_period": {"r²SCAN+rVV10": 171, "PBEsol": 163, "RPBE": 117, "LDA": 173}, "step_energy_meV_per_ang": {"r²SCAN+rVV10": 47.9, "PBEsol": 45.6, "RPBE": 31.8, "LDA": 49.1}, "agreement": "The methods agree on its sign, and their range is 36% of their mean.", "changes_in_PBEsol's_energy_per_period_in_numerical_checks": {"a slab about 13 Å thick in place of 18": "+1 meV (1%)", "a k-mesh about 1.25 times as coarse each way": "+3 meV (2%)", "the two flat slabs of the nearest thicknesses in place of the line through all": "-1 meV (1%)"}, "vicinal_face's_surface_energy_J_per_m2": {"r²SCAN+rVV10": 2.154, "PBEsol": 1.952, "RPBE": 1.343, "LDA": 2.145}, "vicinal_face's_work_function_eV": {"r²SCAN+rVV10": 4.43, "PBEsol": 4.46, "RPBE": 4.16, "LDA": 4.73}, "step_dipole_debye_per_period": {"r²SCAN+rVV10": 0.024, "PBEsol": 0.023, "RPBE": 0.023, "LDA": 0.023}, "change_in_PBEsol's_dipole_on_the_thinner_slab": "-0.016 debye (68%)", "in_PBEsol": {"missing_neighbours_per_period_beyond_the_terraces'": 1.0, "estimate_from_the_terrace's_energy_and_square_roots_of_neighbour_counts_meV_per_period": 195, "fall_in_the_step's_energy_by_relaxation_meV_per_period": 6, "slab": {"face": "(430)", "atoms": {"Cu": 50}, "thickness_in_the_terrace's_layers": 14.3, "cell_ang": [[3.57, 0.0, 0.0], [1.785, 8.924, 0.0], [0.0, 0.0, 29.5]], "upper_face's_atoms_that_lack_neighbours": ["Cu at 3.57 7.67 23.36; 6 neighbours; moved by +0.00 +0.00 -0.14; bonds -2.7%; d centre -2.30 eV", "Cu at 3.57 5.19 23.05; 7 neighbours; moved by +0.00 +0.01 -0.09; bonds -1.9%; d centre -2.38 eV", "Cu at 3.57 2.69 22.72; 7 neighbours; moved by +0.00 +0.02 -0.06; bonds -1.7%; d centre -2.37 eV", "Cu at 3.57 0.19 22.43; 9 neighbours; moved by +0.00 +0.01 +0.00; bonds -0.6%; d centre -2.58 eV", "Cu at 1.78 6.60 22.09; 11 neighbours; moved by +0.00 +0.00 +0.02; bonds -0.5%; d centre -2.84 eV", "Cu at 1.78 4.10 21.75; 11 neighbours; moved by +0.00 -0.01 +0.04; bonds -0.4%; d centre -2.82 eV", "Cu at 1.78 1.60 21.42; 11 neighbours; moved by +0.00 -0.01 +0.07; bonds -0.1%; d centre -2.81 eV"]}}, "terrace's_surface_energy_J_per_m2": {"r²SCAN+rVV10": 2.089, "PBEsol": 1.889, "RPBE": 1.301, "LDA": 2.076}, "terrace's_work_function_eV": {"r²SCAN+rVV10": 4.46, "PBEsol": 4.49, "RPBE": 4.19, "LDA": 4.75}, "bulk_lattices_ang": {"r²SCAN+rVV10": {"a": 3.571}, "PBEsol": {"a": 3.57}, "RPBE": {"a": 3.677}, "LDA": {"a": 3.528}}, "doubts": ["Some of these results are doubtful; see the notes after them."], "notes_on_the_results": {"doubts": ["The thinner slab moves PBEsol's dipole of 0.023 debye by 0.016, so the dipoles are only rough."]}, "run_times": ["r²SCAN+rVV10 fit of a bulk lattice, in VASP (1 atoms): 269 s on 16 vCPUs (AMD EPYC).", "PBEsol fit of a bulk lattice, in VASP (1 atoms): 50 s on 16 vCPUs (AMD EPYC).", "RPBE fit of a bulk lattice, in VASP (1 atoms): 55 s on 16 vCPUs (AMD EPYC).", "LDA fit of a bulk lattice, in VASP (1 atoms): 34 s on 16 vCPUs (AMD EPYC).", "PBEsol relaxation of a slab, in VASP, 2 runs (36 to 50 atoms): 379 to 771 s each on 32 vCPUs (AMD EPYC).", "r²SCAN+rVV10 single point of a slab, in VASP (50 atoms): 3,176 s on 32 vCPUs (AMD EPYC).", "PBEsol relaxation of a slab, in VASP, 16 runs (6 to 21 atoms): 163 to 4,644 s each on 16 vCPUs (AMD EPYC, Intel Xeon).", "r²SCAN+rVV10 single point of a slab, in VASP, 16 runs (6 to 21 atoms): 449 to 6,223 s each on 16 vCPUs (AMD EPYC, Intel Xeon).", "PBEsol single point of a slab, in VASP, 3 runs (36 to 50 atoms): 732 to 1,197 s each on 32 vCPUs (AMD EPYC, Intel Xeon).", "PBEsol single point of a slab, in VASP, 16 runs (6 to 21 atoms): 169 to 3,478 s each on 16 vCPUs (AMD EPYC, Intel Xeon).", "RPBE single point of a slab, in VASP (50 atoms): 1,342 s on 32 vCPUs (AMD EPYC).", "RPBE single point of a slab, in VASP, 16 runs (6 to 21 atoms): 142 to 3,280 s each on 16 vCPUs (AMD EPYC, Intel Xeon).", "LDA single point of a slab, in VASP (50 atoms): 2,510 s on 32 vCPUs (AMD EPYC).", "LDA single point of a slab, in VASP, 16 runs (6 to 21 atoms): 107 to 4,640 s each on 16 vCPUs (AMD EPYC, Intel Xeon)."]}